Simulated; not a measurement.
{"formula": "WO(P2O7)", "space_group": "C2/m", "property": "Seebeck coefficient against doping and temperature", "of": {"carriers": "holes"}, "method": {"name": "Boltzmann equation at a constant relaxation time, on HSE06's bands with spin–orbit coupling, as our own script fitted them to its levels and r²SCAN's", "program": "The DFT code and BoltzTraP2 26.3.1"}, "notes": ["BoltzTraP2 interpolated the bands from 401 k-points that symmetry leaves distinct, and misses further points near the edges by about 1 meV.", "Each mass is that of one parabolic band with as many holes and the same conductivity or Seebeck coefficient.", "While one sign of carrier conducts, the coefficient depends on how the relaxation time changes with energy, and not on its length. The second set of values has scattering in proportion to the density of states, which in doped crystals missed measurements by more, nearly always falling short, and sometimes had the wrong sign.", "The highest power factor is sought among the dopings of 10¹⁷ to 10²¹ per cm³ that give the coefficient the carriers' own sign, and leave the Fermi level within 0.5 eV of the gap.", "Doping only moves the Fermi level in the static crystal's bands, which is crude at 10²¹ per cm³. Phonon drag and polarons are left out, and whether the crystal can be so doped or so heated isn't calculated.", "The remaining notes are on the crystal's structure and ground state.", "The gap in r²SCAN+rVV10 is typically 20 to 30% too narrow, by our tests."], "caution": "Some of these results are doubtful; see the notes after them.", "values": {"net_doping_per_cm3": [1e+18, 1e+19, 1e+20, 1e+21], "seebeck_coefficient_microvolt_per_K": {"300 K": [740, 542, 342, 135], "600 K": [764, 566, 366, 160], "900 K": [778, 579, 380, 175]}, "seebeck_coefficient_with_scattering_by_density_of_states_microvolt_per_K": {"300 K": [767, 568, 369, 159], "600 K": [779, 581, 381, 172], "900 K": [784, 586, 387, 179]}, "seebeck_coefficient_by_axis_microvolt_per_K": {"best conducting": {"300 K": [741, 543, 343, 135], "600 K": [764, 566, 366, 159], "900 K": [777, 578, 379, 174]}, "second": {"300 K": [694, 496, 297, 102], "600 K": [764, 566, 368, 177], "900 K": [805, 607, 409, 214]}, "third": {"300 K": [722, 523, 325, 136], "600 K": [777, 580, 381, 183], "900 K": [829, 635, 438, 245]}}, "conductivity_over_relaxation_time_1e18_per_ohm_m_s": {"300 K": [0.0037, 0.036, 0.36, 3.4], "600 K": [0.003, 0.03, 0.3, 2.8], "900 K": [0.0024, 0.024, 0.24, 2.2]}, "conductivity_over_relaxation_time_by_axis_1e18_per_ohm_m_s": {"best conducting": {"300 K": [0.011, 0.11, 1.1, 10], "600 K": [0.0088, 0.088, 0.88, 8.2], "900 K": [0.0072, 0.071, 0.71, 6.5]}, "second": {"300 K": [0.0002, 0.0019, 0.019, 0.13], "600 K": [0.00013, 0.0013, 0.013, 0.12], "900 K": [0.00011, 0.0011, 0.011, 0.11]}, "third": {"300 K": [5.9e-05, 0.00059, 0.0058, 0.048], "600 K": [4.8e-05, 0.00048, 0.0048, 0.045], "900 K": [4.5e-05, 0.00045, 0.0045, 0.043]}}, "fermi_level_below_the_valence_band_top_eV": {"300 K": [-0.18, -0.12, -0.06, 0.01], "600 K": [-0.39, -0.27, -0.15, -0.01], "900 K": [-0.61, -0.43, -0.25, -0.05]}, "conductivity_mass_in_electron_masses": {"300 K": [7.7, 7.7, 7.8, 8.2], "600 K": [9.4, 9.4, 9.4, 10], "900 K": [12, 12, 12, 13]}, "seebeck_mass_in_electron_masses": {"300 K": [6.8, 6.8, 6.6, 5.2], "600 K": [4.1, 4.1, 4.0, 3.3], "900 K": [3.0, 3.0, 3.0, 2.6]}, "highest_power_factor_over_relaxation_time_1e10_W_per_m_K2_s": {"300 K": 7.1, "600 K": 7.5, "900 K": 6.9}, "doping_at_that_power_factor_per_cm3": {"300 K": 5e+20, "600 K": 7e+20, "900 K": 8e+20}, "seebeck_coefficient_at_that_power_factor_microvolt_per_K": {"300 K": 192, "600 K": 196, "900 K": 200}, "gap_of_these_bands_eV": 3.61}, "structure": {"cell": {"a": 15.392, "b": 5.148, "c": 6.901, "beta": 102.55}, "sites": [["W", "4i", 0.0996, 0, 0.2943], ["P", "4i", 0.3365, 0, 0.9531], ["P", "4i", 0.3406, 0, 0.3866], ["O", "4i", 0.0126, 0, 0.7554], ["O", "4i", 0.2424, 0, 0.3611], ["O", "4i", 0.24, 0, 0.8814], ["O", "4i", 0.3733, 0, 0.1872], ["O", "8j", 0.112, 0.2648, 0.1089], ["O", "8j", 0.1142, 0.2621, 0.5012]], "relaxed_in": "r²SCAN+rVV10", "starting_structure": "a calculated one from the Materials Project"}, "ground_state": {"method": "r²SCAN+rVV10", "program": "dft", "energy_above_hull_meV_per_atom": 0, "magnetic_order": "none"}, "notes_on_the_results": {"notes": ["The holes are so heavy that they may hop rather than move in bands, which the calculation assumes.", "The bands are r²SCAN's, corrected by a fit to HSE06's own levels at 37 k-points. Near the edges the fit misses a point that is left out of it by about 1 meV, on average.", "The bands have a gap of 3.61 eV, against a gap of 2.52 eV in r²SCAN with spin–orbit coupling.", "Within 0.3 eV of their top, the valence bands have maxima at the zone-boundary point k = (0, 0, 0.5) (one valley) and at the zone-boundary point k = (0.5, 0.5, 0) (one valley, 0.28 eV lower). Here k is in the reciprocal axes of the conventional cell. Valleys with a barrier of under 15 meV between them count as one.", "The values without an axis are for grains of all orientations side by side. In so low a symmetry the axes are the conductivity's principal ones, which are found anew at each doping and temperature. It can conduct under 5% as well along the second and along the third as it does at best, so the coefficient there is of little use."], "on_the_method": {"known_error": "In our only tests with gaps over 1 eV in r²SCAN, on three oxides and TiCoSb, whose gaps reach 2.2 eV, it fell short of all 14 measured coefficients, typically by a third."}}, "run_times": {"this_property": ["r²SCAN single point (22 atoms, 48 k-points): 15 s on 4 vCPUs (AMD EPYC).", "r²SCAN single point (22 atoms, 144 k-points): 9 s on 16 vCPUs (AMD EPYC).", "r²SCAN single point with band energies, 2 runs (22 atoms, 48 k-points): 7 s (bands at 38 k-points) and 10 s (bands at 78 k-points) on 16 vCPUs (AMD EPYC).", "r²SCAN+SOC single point with band energies, 7 runs (22 atoms, 48 k-points): from 16 s (bands at 7 k-points) to 1.8 min (bands at 85 k-points) on 16 vCPUs (AMD EPYC), summing to 5.7 min.", "Gaussian-process model of a hybrid's correction to the bands, 3 runs: 2 to 4 s each on 4 vCPUs (AMD EPYC), summing to 8 s.", "HSE06+SOC single point with band energies, 2 runs (22 atoms, 16 k-points, light settings): 2.8 min (bands at 12 k-points) and 4.2 min (bands at 18 k-points) on 16 vCPUs (AMD EPYC).", "BoltzTraP2, band interpolation and Boltzmann transport (22 atoms, 11 bands, 401 irreducible k-points): 5 s on 4 vCPUs (AMD EPYC).", "BoltzTraP2, band interpolation and search for valleys (22 atoms, 11 bands, 401 irreducible k-points): 2 s on 4 vCPUs (AMD EPYC).", "Together these used 3.5 vCPU-hours."]}}